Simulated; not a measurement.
{"material": "amorphous SiO₂/largely crystalline HfO₂ with an oxide layer of 75% Ta and 25% Pm", "family": "dipole layers between amorphous silica and largely crystalline hafnia", "design": {"dopant": "Pm", "codopant": "Ta", "share": 75}, "added_cations_1e14_per_cm2": {"Pm": 1.81, "Ta": 5.44}, "method": "Learned potentials made this structure. NEP89 quenched the two films, and PET-MAD relaxed them, and then, with every mass set to 25 u, melted the middle of the stack at 5000 K, held it at 3200 K for 4.5 ps, cooled it to 1400 K in 9 ps and then to 100 K, and relaxed it. r²SCAN in our DFT code at 500 eV (PAW, Γ point, dipole correction) then relaxed it for up to 12 steps, towards 0.12 eV/Å. Atoms tagged 0 stayed where the potentials put them, and those tagged 2 moved as one body. The undoped stacks' and crystalline oxides' values were calculated beforehand in our DFT code, with the same PAW files. A threshold shift is the vacuum step of a blank, which is the same stack with a layer of HfO₂, less this stack's. The learned potential is poor for open 4f shells, so it melted La in place of Pm, and only the DFT relaxation tells the two apart. There Pm is trivalent, with its 4f electrons held in the core, so their levels are left out of the gap.", "check_against_measurements": "This method missed its check: for six elements, differences between mean shifts were 0.32 V off, where 0.25 was allowed and predicting no change gives 0.44. That supports a large change's direction, and not its size. The other quantities are unchecked. No measured shift was compared for Pm.", "limits": "There is no silicon channel, gate metal or fixed charge, and the layer was put at the interface by hand. The potentials have no explicit long-range electrostatics. PET-MAD's energies favour large dipoles more than r²SCAN's do, so it probably exaggerates differences between layers. The slab's free faces can set its gap. The melt's height is fixed by an assumed volume for each oxide, which the added thickness mostly repeats.", "note": "This is one small glass. Its step scatters from glass to glass by 0.6 to 1.2 V, depending on the layer, so only the mean of many is a prediction. A state's shares are as our DFT code divides it among the atoms, and another division would give other shares.", "caution": "Some of these results are doubtful; see the notes after them.", "zero_of_the_shifts": "The blank only adds HfO₂ to HfO₂, which should shift nothing, yet its vacuum step lies 0.26 ± 0.05 V from that of the stack with no layer, for an unknown cause. So the zero of these shifts is unsure by about that much, and those from the blank were mostly more negative than the measured ones. This layer's mean shift is negative from the blank and positive from the stack with no layer, so the calculation doesn't show which way it moves a threshold.", "threshold_shift_of_all_cells_V": {"mean": -0.23, "standard_error": 0.068, "cells": 128, "mean_from_the_stack_with_no_layer": 0.035}, "r2SCAN": {"vacuum_step_hafnia_less_silica_eV": -0.758, "slab_gap_eV": 3.508, "highest_filled_state_shares": {"O": 0.96, "Si": 0.0, "Hf": 0.04, "Pm": 0.0, "Ta": 0.0}, "lowest_empty_state_shares": {"O": 0.35, "Si": 0.0, "Hf": 0.09, "Pm": 0.01, "Ta": 0.54}, "threshold_shift_V": -1.241, "largest_force_left_eV_per_angstrom": 0.087, "dopants": {"Pm": {"effective_coordination_number": 5.22, "oxygen_bond_angstrom": 2.384, "share_of_its_oxygens_on_Si": 0.17, "share_of_its_oxygens_on_Hf": 0.75}, "Ta": {"effective_coordination_number": 4.86, "oxygen_bond_angstrom": 1.923, "share_of_its_oxygens_on_Si": 0.04, "share_of_its_oxygens_on_Hf": 0.89}}, "Si_O_Si_bridges": 46, "oxygens_on_one_Si": 4, "O_O_bonds": 0}, "HSE06_on_that_structure": {"vacuum_step_hafnia_less_silica_eV": -0.797, "slab_gap_eV": 4.567}, "structure_from_the_learned_potentials": {"cell_angstrom": [10.5, 10.5, 30.0], "elements": "O O O O Si O O Si O O O Si O O Si O O Si O O O O O O O O O O Si O Si O Si O O Si O Si O O O O Si O Si O O Si O O Si Si Si O O Si O O O O O Si Si O Si Si O Si Si Si O O O O O O O O O O O Hf Hf O Hf Hf O O O O O O O O O O O O O Hf O Hf O Hf O O O Hf O O O O Hf O O O O O Hf O Hf O Hf Hf Hf Hf Hf Hf Hf Hf O O O Hf Hf O O Hf O O O Hf O Hf O O O O O O O Pm Ta O O Ta O O O O O Ta O Pm Ta Ta O O Ta O", "tags": "10111101010011110011001101001001100010001001010101010111000000010100100111211111222121211122212122222212121112221111221211211111212212222222111211111111111111111111111111", "positions_angstrom": [[1.332, 1.97, 10.031], [8.316, 8.392, 5.587], [4.229, 1.18, 10.4], [1.223, 0.464, 12.216], [1.463, 1.974, 11.631], [6.544, 6.244, 10.9], [6.318, 6.711, 5.408], [4.264, 1.332, 12.021], [1.421, 1.264, 5.662], [6.684, 0.418, 10.362], [6.534, 1.057, 6.087], [5.37, 5.598, 6.1], [4.686, 9.166, 10.367], [4.39, 5.198, 9.783], [8.784, 8.942, 13.036], [8.769, 4.446, 12.652], [9.181, 1.003, 5.728], [1.27, 0.757, 8.959], [7.741, 10.168, 12.702], [10.126, 9.037, 12.079], [0.269, 9.429, 5.863], [5.67, 9.144, 5.895], [8.147, 7.54, 12.456], [3.181, 7.43, 9.217], [2.613, 5.385, 7.703], [4.13, 6.98, 11.677], [7.86, 4.992, 8.264], [8.038, 2.604, 7.445], [5.032, 5.68, 11.23], [3.978, 0.631, 5.863], [2.709, 4.539, 6.319], [9.093, 6.203, 10.2], [3.534, 8.08, 10.672], [3.137, 3.019, 6.616], [5.168, 0.045, 8.16], [8.206, 8.943, 8.487], [0.888, 9.942, 9.808], [0.126, 0.5, 6.246], [1.202, 4.577, 5.726], [2.591, 0.856, 8.032], [0.373, 3.03, 12.194], [9.595, 8.329, 7.908], [6.825, 8.054, 6.169], [4.76, 4.626, 12.392], [2.78, 1.459, 6.531], [2.957, 2.433, 12.169], [8.992, 4.563, 5.925], [7.92, 7.113, 10.887], [10.44, 6.802, 5.934], [8.385, 1.98, 11.755], [10.389, 5.257, 6.407], [0.946, 9.556, 11.375], [3.793, 6.082, 8.544], [9.156, 8.929, 14.599], [9.425, 3.678, 10.094], [7.163, 0.912, 11.845], [3.939, 5.173, 5.431], [8.042, 10.459, 7.922], [7.034, 8.044, 7.798], [0.086, 0.824, 7.858], [4.993, 6.322, 7.5], [9.786, 8.22, 6.293], [7.77, 4.099, 6.915], [8.006, 8.546, 10.053], [9.235, 4.966, 9.134], [5.214, 0.058, 9.754], [6.305, 4.276, 6.256], [5.329, 0.082, 6.537], [9.318, 3.289, 11.655], [7.97, 1.132, 6.81], [10.423, 5.112, 8.042], [2.194, 8.564, 11.438], [4.311, 0.16, 18.348], [3.876, 0.407, 15.451], [5.79, 7.078, 24.538], [9.746, 7.262, 20.844], [4.416, 3.388, 21.033], [3.184, 8.343, 16.981], [1.937, 3.149, 20.192], [9.581, 0.233, 20.901], [8.552, 1.827, 22.775], [1.832, 8.824, 24.164], [4.419, 0.075, 23.065], [3.964, 6.105, 15.258], [9.666, 3.577, 23.065], [5.43, 4.476, 19.73], [5.831, 5.321, 22.582], [6.075, 3.025, 16.43], [2.189, 8.482, 14.258], [7.168, 5.642, 19.665], [8.232, 7.073, 24.59], [2.98, 0.074, 24.588], [3.303, 5.325, 22.776], [4.616, 2.923, 18.58], [0.539, 7.076, 24.536], [9.779, 3.553, 20.864], [5.79, 3.574, 24.54], [0.582, 8.823, 22.579], [2.98, 3.574, 24.592], [1.832, 5.324, 24.164], [8.231, 0.074, 24.588], [7.084, 8.823, 24.165], [6.492, 5.178, 14.824], [1.832, 1.822, 24.164], [1.422, 5.684, 14.947], [0.58, 5.325, 22.578], [0.216, 9.294, 18.58], [9.227, 8.93, 19.939], [3.942, 5.905, 20.058], [3.303, 1.826, 22.776], [8.554, 8.824, 22.775], [8.552, 5.325, 22.774], [9.799, 9.212, 16.533], [8.259, 8.935, 17.886], [7.097, 3.215, 20.41], [4.978, 0.582, 20.795], [8.231, 3.576, 24.592], [5.83, 1.816, 22.582], [2.215, 9.842, 18.258], [0.58, 1.816, 22.58], [4.531, 1.581, 16.834], [2.012, 0.486, 19.999], [7.083, 1.823, 24.166], [6.376, 9.749, 18.376], [2.398, 0.015, 14.352], [7.78, 1.89, 16.95], [3.59, 1.836, 19.927], [0.341, 5.48, 16.885], [4.417, 3.576, 23.068], [6.918, 1.162, 20.82], [2.98, 7.074, 24.59], [5.831, 8.822, 22.582], [0.556, 3.578, 16.472], [9.669, 0.075, 23.063], [7.083, 5.324, 24.166], [3.303, 8.824, 22.775], [0.54, 3.576, 24.534], [4.418, 7.076, 23.065], [5.79, 0.076, 24.538], [0.539, 0.075, 24.536], [3.736, 0.085, 12.836], [0.439, 1.778, 20.322], [7.278, 9.648, 20.226], [9.669, 7.075, 23.063], [6.35, 0.446, 16.647], [0.518, 7.546, 16.417], [2.245, 5.972, 17.674], [9.206, 5.62, 15.63], [3.768, 3.431, 15.606], [8.222, 3.621, 17.934], [10.395, 1.83, 18.45], [1.403, 5.454, 20.384], [0.732, 1.741, 16.623], [2.416, 1.536, 17.553], [7.195, 1.218, 18.828], [8.515, 4.397, 19.561], [2.678, 8.209, 19.495], [10.117, 5.343, 18.777], [5.094, 5.431, 17.773], [5.393, 8.019, 18.482], [1.386, 1.711, 14.765], [3.784, 7.084, 18.524], [5.813, 1.646, 12.465], [2.828, 4.388, 13.686], [2.343, 7.254, 15.6], [8.234, 4.591, 14.492], [9.424, 0.778, 16.356], [1.217, 10.138, 16.341], [5.109, 4.687, 16.07], [8.349, 2.922, 15.125]]}, "structure_after_r2SCAN": {"cell_angstrom": [10.5, 10.5, 30.0], "elements": "O O O O Si O O Si O O O Si O O Si O O Si O O O O O O O O O O Si O Si O Si O O Si O Si O O O O Si O Si O O Si O O Si Si Si O O Si O O O O O Si Si O Si Si O Si Si Si O O O O O O O O O O O Hf Hf O Hf Hf O O O O O O O O O O O O O Hf O Hf O Hf O O O Hf O O O O Hf O O O O O Hf O Hf O Hf Hf Hf Hf Hf Hf Hf Hf O O O Hf Hf O O Hf O O O Hf O Hf O O O O O O O Pm Ta O O Ta O O O O O Ta O Pm Ta Ta O O Ta O", "tags": "10111101010011110011001101001001100010001001010101010111000000010100100111211111222121211122212122222212121112221111221211211111212212222222111211111111111111111111111111", "positions_angstrom": [[1.372, 1.995, 9.993], [8.316, 8.392, 5.587], [4.432, 1.425, 10.246], [1.41, 0.539, 12.188], [1.606, 2.047, 11.579], [6.602, 6.214, 10.979], [6.318, 6.711, 5.408], [4.46, 1.631, 11.852], [1.421, 1.264, 5.662], [6.791, 0.45, 10.349], [6.534, 1.057, 6.087], [5.37, 5.598, 6.1], [4.683, 9.307, 10.357], [4.402, 5.232, 9.806], [8.879, 9.037, 13.016], [9.005, 4.604, 12.473], [9.181, 1.003, 5.728], [1.27, 0.757, 8.959], [7.802, 10.238, 12.694], [10.203, 9.154, 12.061], [0.269, 9.429, 5.863], [5.67, 9.144, 5.895], [8.272, 7.597, 12.464], [3.242, 7.469, 9.194], [2.613, 5.385, 7.703], [4.251, 7.082, 11.643], [7.86, 4.992, 8.264], [8.038, 2.604, 7.445], [5.045, 5.704, 11.27], [3.978, 0.631, 5.863], [2.709, 4.539, 6.319], [9.109, 6.212, 10.183], [3.608, 8.144, 10.637], [3.137, 3.019, 6.616], [5.168, 0.045, 8.16], [8.206, 8.943, 8.487], [0.914, 9.961, 9.818], [0.126, 0.5, 6.246], [1.202, 4.577, 5.726], [2.591, 0.856, 8.032], [0.512, 3.084, 12.158], [9.595, 8.329, 7.908], [6.825, 8.054, 6.169], [4.719, 4.671, 12.44], [2.78, 1.459, 6.531], [3.084, 2.623, 12.005], [8.992, 4.563, 5.925], [7.955, 7.118, 10.912], [10.44, 6.802, 5.934], [8.574, 2.001, 11.756], [10.389, 5.257, 6.407], [1.052, 9.623, 11.39], [3.793, 6.082, 8.544], [9.334, 9.089, 14.56], [9.493, 3.655, 10.028], [7.292, 1.0, 11.81], [3.939, 5.173, 5.431], [8.042, 10.459, 7.922], [7.034, 8.044, 7.798], [0.086, 0.824, 7.858], [4.993, 6.322, 7.5], [9.786, 8.22, 6.293], [7.77, 4.099, 6.915], [8.005, 8.54, 10.052], [9.235, 4.966, 9.134], [5.301, 0.15, 9.739], [6.305, 4.276, 6.256], [5.329, 0.082, 6.537], [9.471, 3.326, 11.602], [7.97, 1.132, 6.81], [10.423, 5.112, 8.042], [2.265, 8.6, 11.41], [4.805, 0.432, 18.182], [4.406, 0.602, 15.25], [6.452, 7.42, 24.299], [10.348, 7.567, 20.603], [5.054, 3.699, 20.8], [3.63, 8.601, 16.72], [2.547, 3.457, 19.992], [10.095, 0.614, 20.659], [9.215, 2.169, 22.536], [2.495, 9.166, 23.925], [5.081, 0.417, 22.826], [4.311, 6.256, 15.036], [10.329, 3.919, 22.826], [5.97, 4.766, 19.443], [6.493, 5.664, 22.343], [6.544, 3.265, 16.172], [2.605, 8.731, 14.065], [7.7, 5.94, 19.41], [8.894, 7.415, 24.351], [3.643, 0.416, 24.35], [3.966, 5.667, 22.538], [5.175, 3.163, 18.371], [1.202, 7.419, 24.297], [10.407, 3.904, 20.632], [6.452, 3.916, 24.301], [1.245, 9.165, 22.34], [3.643, 3.916, 24.353], [2.494, 5.666, 23.925], [8.894, 0.416, 24.349], [7.747, 9.166, 23.926], [6.884, 5.438, 14.586], [2.495, 2.164, 23.925], [1.736, 5.993, 14.664], [1.243, 5.667, 22.339], [0.73, 9.663, 18.384], [9.77, 9.234, 19.749], [4.394, 6.113, 19.735], [3.966, 2.168, 22.537], [9.217, 9.166, 22.536], [9.214, 5.668, 22.535], [10.232, 9.478, 16.36], [8.772, 9.177, 17.746], [7.722, 3.504, 20.186], [5.649, 0.883, 20.569], [8.894, 3.918, 24.353], [6.493, 2.158, 22.343], [2.727, 10.108, 18.051], [1.242, 2.158, 22.341], [5.032, 1.814, 16.622], [2.573, 0.805, 19.789], [7.746, 2.165, 23.927], [6.87, 10.025, 18.242], [2.857, 0.234, 14.244], [8.246, 2.19, 16.744], [4.212, 2.098, 19.775], [0.763, 5.751, 16.651], [5.08, 3.918, 22.829], [7.623, 1.463, 20.625], [3.643, 7.416, 24.351], [6.494, 9.164, 22.343], [1.136, 3.874, 16.111], [10.331, 0.418, 22.824], [7.746, 5.666, 23.927], [3.966, 9.167, 22.536], [1.203, 3.918, 24.295], [5.081, 7.418, 22.826], [6.453, 0.418, 24.299], [1.202, 0.417, 24.297], [3.996, 0.33, 12.62], [1.038, 2.114, 20.113], [7.834, 9.919, 20.042], [10.331, 7.417, 22.824], [6.859, 0.699, 16.503], [0.959, 7.824, 16.245], [2.728, 6.232, 17.36], [9.605, 5.917, 15.479], [4.184, 3.577, 15.548], [8.738, 3.934, 17.711], [10.951, 2.253, 18.236], [1.945, 5.668, 20.143], [1.211, 2.025, 16.452], [2.903, 1.767, 17.315], [7.798, 1.49, 18.632], [9.061, 4.708, 19.343], [3.186, 8.463, 19.246], [10.698, 5.606, 18.572], [5.599, 5.698, 17.485], [5.876, 8.29, 18.228], [1.956, 2.034, 14.538], [4.265, 7.345, 18.23], [6.008, 1.901, 12.34], [2.871, 4.223, 13.862], [2.768, 7.46, 15.353], [8.634, 4.887, 14.323], [9.912, 1.067, 16.183], [1.66, 10.447, 16.114], [5.508, 4.919, 15.804], [8.83, 3.22, 14.945]]}, "notes_on_the_results": {"known_limit": "Where our DFT code holds a lanthanide's 4f shell in the core, it uses pslibrary's PAW files with an added f projector. That projector was set by agreement with VASP, so a repeat in VASP isn't wholly independent. "}, "run_times": ["melt and quench of 2 cells with the learned potential PET-MAD, 64 runs (170 atoms): 2,063 to 6,745 s each on 4 vCPUs (AMD EPYC, Intel Xeon).", "r²SCAN relaxation in our DFT code, 128 runs (170 atoms): 132 to 729 s each on 16 vCPUs (AMD EPYC, Intel Xeon).", "HSE06 single point in our DFT code, 4 runs (170 atoms): 686 to 1,830 s each on 16 vCPUs (AMD EPYC, Intel Xeon)."]}